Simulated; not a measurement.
{"formula": "Ba2MgZn7", "space_group": "P-4m2", "property": "electric field gradients and quadrupole couplings", "method": {"name": "r²SCAN", "program": "dft", "known_error": "In our tests on 74 crystals, 83 quadrupole couplings of various elements lay typically 10% from the measured ones, and within 25% four times in five, though small ones can be far off."}, "notes": ["The gradients are for atoms at rest. Vzz is the tensor's principal value of largest size. A coupling is the size of eQVzz/h, for the isotope's tabulated quadrupole moment Q (Stone, IAEA, INDC(NDS)-0833, 2021). A site's number counts its element's sites in the structure's order."], "caution": "Some of these results are doubtful; see the notes after them.", "structure": {"cell": {"a": 4.458, "c": 11.511}, "sites": [["Ba", "2g", 0, 0.5, 0.2621], ["Mg", "1a", 0, 0, 0], ["Zn", "1b", 0.5, 0.5, 0], ["Zn", "1c", 0.5, 0.5, 0.5], ["Zn", "1d", 0, 0, 0.5], ["Zn", "2g", 0, 0.5, 0.6145], ["Zn", "2g", 0, 0.5, 0.8624]], "relaxed_in": "r²SCAN", "starting_structure": "a calculated one from the Alexandria database"}, "values": {"sites": {"Ba": {"Vzz_1e21_V_per_m2": -1.07, "asymmetry": 0.09, "isotope": "137Ba", "quadrupole_coupling_size_MHz": 6.11, "highest_NQR_line_MHz": 3.06}, "Mg": {"Vzz_1e21_V_per_m2": -0.47, "asymmetry": 0.0, "isotope": "25Mg", "quadrupole_coupling_size_MHz": 2.24, "highest_NQR_line_MHz": 0.672}, "Zn1": {"Vzz_1e21_V_per_m2": -0.85, "asymmetry": 0.0, "Vzz_axis": "along c", "isotope": "67Zn", "quadrupole_coupling_size_MHz": 2.5, "highest_NQR_line_MHz": 0.75}, "Zn2": {"Vzz_1e21_V_per_m2": 0.37, "asymmetry": 0.0, "Vzz_axis": "along c", "isotope": "67Zn", "quadrupole_coupling_size_MHz": 1.1, "highest_NQR_line_MHz": 0.329}, "Zn3": {"Vzz_1e21_V_per_m2": 0.35, "asymmetry": 0.0, "Vzz_axis": "along c", "isotope": "67Zn", "quadrupole_coupling_size_MHz": 1.02, "highest_NQR_line_MHz": 0.306}, "Zn4": {"Vzz_1e21_V_per_m2": 0.41, "asymmetry": 0.11, "Vzz_axis": "along c (towards a neighbouring Zn)", "isotope": "67Zn", "quadrupole_coupling_size_MHz": 1.2, "highest_NQR_line_MHz": 0.361}, "Zn5": {"Vzz_1e21_V_per_m2": -1.13, "asymmetry": 0.67, "Vzz_axis": "along c (towards a neighbouring Zn)", "isotope": "67Zn", "quadrupole_coupling_size_MHz": 3.33, "highest_NQR_line_MHz": 0.932}}}, "ground_state": {"method": "r²SCAN", "program": "dft", "energy_above_hull_meV_per_atom": 62, "magnetic_order": "none"}, "notes_on_the_results": {"notes": ["At Zn2, a coarser mesh of k-points changes the gradient by 11%.", "At Zn3, a coarser mesh of k-points changes the gradient by 13%.", "At Zn4, a coarser mesh of k-points changes the gradient by 7%.", "At Ba and Mg, a coarser mesh of k-points may change the gradient by up to a quarter, or by 0.04 × 10²¹ V/m² where it is small."]}, "run_times": {"this_property": ["r²SCAN single point with electric field gradients (10 atoms, 1,620 k-points): 29 s on 16 vCPUs (AMD EPYC).", "r²SCAN single point with electric field gradients (10 atoms, 784 k-points): 51 s on 4 vCPUs (AMD EPYC).", "Together these used 11 vCPU-minutes."]}}